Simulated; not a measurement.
{"title": "A matched pair for the selective deposition of TaN: Ta(NMe₂)₅, with Hacac as the inhibitor, on Cu(111) and on SiOCH", "precursor": "Ta(NMe₂)₅ [pentakis(dimethylamido)tantalum]", "inhibitor": "Hacac [acetylacetone (enol)]", "co-reactant": "NH₃ [ammonia]", "series": ["Selective deposition: each precursor, after Hacac [acetylacetone (enol)], on two surfaces. The first is bare Cu(111), and the second is methylated amorphous SiO₂ (a model of SiOCH), with 2.8 Si–CH₃ and 1.4 OH per nm²", "Selective deposition: Ta(NMe₂)₅ [pentakis(dimethylamido)tantalum], after each inhibitor, on two surfaces. The first is bare Cu(111), and the second is methylated amorphous SiO₂ (a model of SiOCH), with 2.8 Si–CH₃ and 1.4 OH per nm²"], "method": "Plane-wave PAW DFT, on periodic slabs. Learned potentials quenched any glass and proposed the poses and paths, and r²SCAN+rVV10 refined the lowest, so it gives the structures, bond lengths and charges. The other functionals' energies are single points on those structures, with hybrids only where the slab has a gap. A lower pose or path may exist, and only a few sorts of first reaction were searched. On a layer those were up to three sorts at what is left of the surface, and one attack on the inhibitor.", "known_errors": "Such calculations failed our test of whether they predict a measured selectivity. A kinetic rule, which we fixed beforehand, turned their energies into a call of growth on one surface, on the other, or with no selectivity. It was right for 22 of 50 published cases (44%), where always saying “no selectivity” is right for 25. Of the 25 selective cases it got 6 and had 3 backwards, and it called 9 of the other 25 selective. Where all the functionals agreed it was right for 19 of 38. On 24 further cases it got 11, as does that same guess. This tests the slabs, the energies and that rule together, and says nothing of any one energy's accuracy. The simpler comparisons of rates that are given here weren't tested themselves, and neither they nor the methods' agreement should be read as a forecast of whether or where a film grows. Each surface is one small, ideal patch, which is taken to stay as it is. A rate is that of the most reactive site that was found, however scarce, so a face with few such sites can seem as reactive as one with many. Steps, grain boundaries, dirt, later reactions, the precursor's decomposition in the gas and the growth of nuclei are left out, so a ratio of first steps' rates isn't a film's selectivity. This method's transition states missed our check against measurements: r²SCAN+rVV10 put 18 of 19, mostly of small molecules on silicon and metals, lower against the gas than experiments do, and was off by 0.38 eV on average (76% of their mean size, or 3.7 decades in a rate at 250 °C), and rev-vdW-DF2 by 0.30 eV (59%). A second check judged r²SCAN+rVV10's mean errors by pass marks that we fixed beforehand. Its measurements are mostly of small molecules, and its desorptions mostly of weakly bound ones, near 200 K. The 55 free-energy barriers to desorption from metals were 22% off, mostly too high, which passes, but is no better than guessing one value for all (rev-vdW-DF2 was 30% off, mostly too low, and misses). Without Au and Ag r²SCAN+rVV10's error is 32%, which would miss. The 31 on bare oxides and graphite were 18% off, which passes (rev-vdW-DF2 was 29% off, and misses). The 20 prefactors of desorption were 1.5 decades off, mostly too high, which only just passes, but is no better than guessing one value for all. The 16 free-energy barriers to a first reaction on metals were 26% off, mostly too low, which misses (rev-vdW-DF2 was 26% off, mostly too low, and misses). The 14 free-energy barriers to a layer's decomposition on metals were 51% off, mostly too high, which misses, and is no better than guessing one value for all (rev-vdW-DF2 was 50% off, and misses). The worst was four times too high, in a perfect layer that left its fragments no free site, and 3 more layers gave no value. The 10 chances that a precursor reacts at a collision were 4.2 decades off, too high in 8, which misses, and is no better than guessing one value for all (rev-vdW-DF2 was 4.0 decades off, too high in 8, and misses). About half of those references are our estimates from the dose that saturates a face, whereas the calculation is for its best site. The 12 chances that H₂ or CH₄ reacts at a collision with a metal were 1.6 decades off, too high in 12, which passes (rev-vdW-DF2 was 1.0 decades off, too high in 10, and passes). The 43 full layers' densities were 27% off, which misses. On metals the outcome was right for 42 of 43 molecules that react on heating, and 18 of 27 that leave whole, which misses. Another 5 of its slowest cases hadn't ended. No rate was checked for a precursor of Mo, Ru or Hf, on a native oxide, or for any precursor on a layer. The SiOCH slab may not be in its lowest form. ", "definitions": "Energies are electronic ones, in eV, with no zero-point term. A binding energy, a top and a reaction energy count from the surface and the molecule apart, and are negative where they lie lower. A reaction's top is its highest saddle, or what stands in for one, and its products may lie higher still. Its barrier is that top above the whole molecule's bound state, as it's given. No barrier was searched between that state and the gas or a path's start, so the desorption barrier is taken as the binding's size. A reaction's values are those of the site where its path was followed, and its product may lie lower at another. A table of the fastest reaction's rates takes each method's own fastest at each temperature. But on a layer each reaction's way in from the gas was followed too, and gives the top where it's the harder step. A layer's loss counts from the intact layer, with any co-reactant apart. It's that of one of the better-held molecules, so a weaker one may go sooner, and the last ones later. A method that has no value for it is given r²SCAN+rVV10's in the fates. Those and the uptakes are a freshly dosed layer's, before any co-reactant. A star marks what is bound to the surface, and ·H a molecule or ligand that has taken up a hydrogen.", "rates": {"about": "Rates are by transition-state theory, from each named method's energies on r²SCAN+rVV10's structures, with a value for each temperature. The spread is the range of the methods' logarithms. rev-vdW-DF2 and optB88-vdW are close kin, so their agreement shows little. Gases are ideal, with their translation, rigid rotation, symmetry number and spin. Calculated vibrations are r²SCAN+rVV10's harmonic ones, of the whole molecule and of the surface's light atoms that it engages. A small imaginary one counts as real, and any under 50 cm⁻¹ is raised to that. Estimated vibrations come from a rule of ours, which turns a gas's rigid motions into soft vibrations and is fitted to calculated ones, so their prefactors are only typical ones. On 919 calculated states, most of them outside that fit, it misses the free energy's thermal part by 12% on average (about 13-fold in a rate at 280 °C), and by far more with bulky ligands, so it's shifted to match a like calculated state where there is one. For a bulky precursor that is bonded or reacting on an insulator's layer, that shift instead comes from fits of ours to how tightly its structure is held, made on about 4,000 calculated states. With each face left out in turn, they miss those states' thermal part by 5% on average (about threefold in a rate at 250 °C). They're less sure in the most crowded states, and at a top that is no saddle. On a conductor's layer the same fits are used, and are less sure, since they were made on insulators. They're corrected there by half of their mean miss on the clean face, for that precursor or else for others. Every site is taken to cover 0.2 nm², to match the calculated one, to ignore its neighbours and to trap each molecule that strikes it while it's empty. Desorption follows from that by detailed balance. “At once” marks a constant over kT/h, about 10¹³ s⁻¹, where this theory fails and no spread is given. A reaction's rate is how fast an unreacted site is converted for good, if that were its only reaction. A product can fall back until its by-product leaves, or until a further step uses it up, which is assumed to take a second. Only the time that a site spends unreacted is counted, so a rate can exceed that step's. A layer's group that leaves as a molecule counts as lost only once it's in the gas. An H atom that splits off an arriving molecule on a metal is assumed not to return. The rate includes the wait for a molecule, so it can't exceed the collisions, and methods that all reach that limit may still differ on the barrier. Tunnelling, other conformers and a weakly bound molecule's free gliding are left out, so the spread isn't the whole error. These are single steps on an ideal face, and not rates of growth.", "celsius": [150, 250, 350], "pressures_Pa": {"precursor": 10, "inhibitor": 100, "co-reactant": 100}}, "surfaces": {"Cu(111)": {"is": "bare Cu(111)", "work_function_eV": {"r²SCAN+rVV10": 4.93}}, "SiOCH": {"is": "methylated amorphous SiO₂ (a model of SiOCH), with 2.8 Si–CH₃ and 1.4 OH per nm²", "note": "This is one patch of 1.5 nm² of one glass, whose sites differ from each other and from other patches'. It has strained small rings, and hollows about 5 Å deep. Its methyls are all on top, where a real low-k film also has them inside, and often pores.", "slab's_band_edges_from_the_vacuum_eV": {"r²SCAN+rVV10": {"highest_filled": -7.73, "lowest_empty": -1.43}, "HSE06-D3(BJ)": {"highest_filled": -8.57, "lowest_empty": -1.24}}}}, "precursor_on_the_clean_surfaces": {"Cu(111)": {"cell": "0.88 nm², 64 atoms before the gas, 4×4 k-points and 510 eV", "doubts": ["Some of these results are doubtful; see the notes after them."], "whole_molecule": {"held_by": "no bond or hydrogen bond, going by distances", "shortest_distances_Å": {"its H to the face's Cu": 2.33}, "bader_charge_of_the_bound_molecule_e": 0.0, "binding_energy_eV": {"r²SCAN+rVV10": -1.32, "rev-vdW-DF2": -1.03, "optB88-vdW": -1.34, "spread": "0.31 eV (23%)"}, "vibrations": "calculated", "desorption": {"log10_prefactor_per_second_at_250_C": 18.3, "log10_rate_constant_per_second": {"r²SCAN+rVV10": [2.8, 5.8, 7.8], "rev-vdW-DF2": [6.3, 8.6, 10.1], "optB88-vdW": [2.6, 5.6, 7.6], "spread": [3.7, 3.0, 2.5]}}}, "fastest_reaction_by_r²SCAN+rVV10_at_250_C": {"equation": "Ta(NMe₂)₅ → C₁₀H₂₉N₅Ta* + H*, by C–H scission", "doubts": ["Some of these results are doubtful; see the notes after them."], "sort": "scission of one of its C–H bonds", "lengths_at_its_top_Å": {"C–H, parting": 1.8}, "bader_charge_of_the_gas's_atoms_at_its_end_e": -0.24, "barrier_eV": {"r²SCAN+rVV10": 0.67, "rev-vdW-DF2": 0.69, "optB88-vdW": 0.75, "spread": "0.08 eV (12%)"}, "top_eV": {"r²SCAN+rVV10": -0.65, "rev-vdW-DF2": -0.34, "optB88-vdW": -0.59, "spread": "0.31 eV (48%)"}, "reaction_energy_eV": {"r²SCAN+rVV10": -0.87, "rev-vdW-DF2": -0.47, "optB88-vdW": -0.72, "spread": "0.40 eV (46%)"}, "vibrations": "calculated", "log10_prefactor_per_second_at_250_C": 12.7, "notes_on_the_results": {"doubts": ["By r²SCAN+rVV10 at 250 °C its H could return within a second, so its rate holds only if that H is carried off.", "On its path the molecule comes near its periodic image, so the values include that contact."]}}, "log10_rate_of_the_fastest_reaction_per_site_per_second": {"r²SCAN+rVV10": [4.1, 4.0, 3.8], "rev-vdW-DF2": [3.2, 2.3, 1.7], "optB88-vdW": [4.0, 4.0, 3.5], "spread": [0.9, 1.7, 2.1]}, "other_reactions": [{"equation": "Ta(NMe₂)₅ → Ta(NMe₂)₄* + NMe₂*", "doubts": ["Some of these results are doubtful; see the notes after them."], "r²SCAN+rVV10": {"top_eV": -0.1, "reaction_energy_eV": -0.8}, "notes_on_the_results": {"doubts": ["At 250 °C its product mostly falls back.", "On its path the molecule comes near its periodic image, so the values include that contact."]}}], "notes_on_the_results": {"doubts": ["The bound molecule comes within 2.6 Å of its periodic image, so its energy includes that contact."]}}, "SiOCH": {"cell": "1.45 nm², 109 atoms before the gas, 1×1 k-points and 540 eV", "whole_molecule": {"held_by": "1 hydrogen bond between its N and the face's H", "shortest_distances_Å": {"its N to the face's H": 1.73}, "bader_charge_of_the_bound_molecule_e": 0.07, "binding_energy_eV": {"r²SCAN+rVV10": -0.96, "rev-vdW-DF2": -0.87, "optB88-vdW": -1.21, "HSE06-D3(BJ)": -1.04, "ωB97M-V": -0.99, "spread": "0.34 eV (35%)"}, "vibrations": "calculated", "desorption": {"log10_prefactor_per_second_at_250_C": 19.6, "log10_rate_constant_per_second": {"r²SCAN+rVV10": [9.5, 11.4, 12.8], "rev-vdW-DF2": [10.6, 12.3, "at once"], "optB88-vdW": [6.5, 9.0, 10.7], "HSE06-D3(BJ)": [8.6, 10.7, 12.1], "ωB97M-V": [9.2, 11.2, 12.5], "spread": [4.1, 3.3, null]}}}, "fastest_reaction_by_r²SCAN+rVV10_at_250_C": {"equation": "O–H* + Ta(NMe₂)₅ → O–Ta(NMe₂)₄* + HNMe₂", "sort": "exchange of its NMe₂ with the face's O–H", "lengths_at_its_top_Å": {"O–H, parting": 1.16, "H–N, forming": 1.33, "Ta–O, forming": 3.36}, "barrier_eV": {"r²SCAN+rVV10": 0.08, "rev-vdW-DF2": 0.06, "optB88-vdW": 0.05, "HSE06-D3(BJ)": 0.07, "ωB97M-V": 0.13, "spread": "0.08 eV"}, "top_eV": {"r²SCAN+rVV10": -0.88, "rev-vdW-DF2": -0.8, "optB88-vdW": -1.16, "HSE06-D3(BJ)": -0.97, "ωB97M-V": -0.85, "spread": "0.36 eV (41%)"}, "reaction_energy_with_the_by_product_in_the_gas_eV": {"r²SCAN+rVV10": -1.38, "rev-vdW-DF2": -1.3, "optB88-vdW": -1.61, "HSE06-D3(BJ)": -1.58, "ωB97M-V": -1.5, "spread": "0.31 eV (22%)"}, "desorption_barrier_of_the_by_product_eV": {"r²SCAN+rVV10": 0.32, "rev-vdW-DF2": 0.19, "optB88-vdW": 0.34, "HSE06-D3(BJ)": 0.18, "ωB97M-V": 0.4, "spread": "0.22 eV (69%)"}, "vibrations": "calculated"}, "log10_rate_of_the_fastest_reaction_per_site_per_second": {"r²SCAN+rVV10": [4.1, 4.1, 4.0], "rev-vdW-DF2": [4.1, 4.0, 3.9], "optB88-vdW": [4.1, 4.1, 4.0], "HSE06-D3(BJ)": [4.1, 4.1, 4.0], "ωB97M-V": [4.1, 4.1, 4.0], "spread": [0.0, 0.1, 0.1]}}}, "inhibitor_on_the_clean_surfaces": {"Cu(111)": {"cell": "0.88 nm², 64 atoms before the gas, 4×4 k-points and 540 eV", "whole_molecule": {"held_by": "no bond or hydrogen bond, going by distances", "shortest_distances_Å": {"its O to the face's Cu": 2.33}, "bader_charge_of_the_bound_molecule_e": -0.06, "binding_energy_eV": {"r²SCAN+rVV10": -0.81, "rev-vdW-DF2": -0.54, "optB88-vdW": -0.69, "spread": "0.27 eV (33%)"}, "vibrations": "calculated", "desorption": {"log10_prefactor_per_second_at_250_C": 16.5, "log10_rate_constant_per_second": {"r²SCAN+rVV10": [7.9, 9.5, 10.6], "rev-vdW-DF2": [11.1, 12.2, 12.8], "optB88-vdW": [9.3, 10.7, 11.6], "spread": [3.2, 2.7, 2.2]}}}, "fastest_reaction_by_r²SCAN+rVV10_at_250_C": {"equation": "Hacac → acac* + H*, by O–H scission", "doubts": ["Some of these results are doubtful; see the notes after them."], "sort": "scission of its O–H bond", "lengths_at_its_top_Å": {"O–H, parting": 1.39}, "bader_charge_of_the_gas's_atoms_at_its_end_e": -1.04, "barrier_eV": {"r²SCAN+rVV10": 1.0, "rev-vdW-DF2": 1.08, "optB88-vdW": 1.11, "spread": "0.11 eV (11%)"}, "top_eV": {"r²SCAN+rVV10": 0.19, "rev-vdW-DF2": 0.54, "optB88-vdW": 0.42, "spread": "0.35 eV (184%)"}, "reaction_energy_eV": {"r²SCAN+rVV10": -1.01, "rev-vdW-DF2": -0.4, "optB88-vdW": -0.54, "spread": "0.61 eV (60%)"}, "vibrations": "calculated", "log10_prefactor_per_second_at_250_C": 12.7, "notes_on_the_results": {"doubts": ["By r²SCAN+rVV10 at 250 °C its H could return within a second, so its rate holds only if that H is carried off.", "Its reaction energy is that of a lower form of the product, to which no way was calculated."]}}, "log10_rate_of_the_fastest_reaction_per_site_per_second": {"r²SCAN+rVV10": [0.5, 0.6, 0.8], "rev-vdW-DF2": [-3.7, -2.8, -2.1], "optB88-vdW": [-2.2, -1.6, -1.1], "spread": [4.2, 3.4, 2.9]}, "other_reactions": [{"equation": "Hacac → C₅H₇O₂* + H*, by C–H scission", "r²SCAN+rVV10": {"top_eV": 0.07, "reaction_energy_eV": -0.78}}]}, "SiOCH": {"cell": "1.45 nm², 109 atoms before the gas, 1×1 k-points and 540 eV", "whole_molecule": {"held_by": "1 hydrogen bond between its O and the face's H", "shortest_distances_Å": {"its O to the face's H": 1.67}, "bader_charge_of_the_bound_molecule_e": 0.04, "binding_energy_eV": {"r²SCAN+rVV10": -0.84, "rev-vdW-DF2": -0.79, "optB88-vdW": -1.01, "HSE06-D3(BJ)": -0.89, "ωB97M-V": -0.87, "spread": "0.22 eV (26%)"}, "vibrations": "calculated", "desorption": {"log10_prefactor_per_second_at_250_C": 17.5, "log10_rate_constant_per_second": {"r²SCAN+rVV10": [8.8, 10.5, 11.6], "rev-vdW-DF2": [9.4, 11.0, 12.0], "optB88-vdW": [6.8, 8.9, 10.3], "HSE06-D3(BJ)": [8.2, 10.0, 11.2], "ωB97M-V": [8.5, 10.2, 11.4], "spread": [2.6, 2.1, 1.7]}}}, "fastest_reaction_by_r²SCAN+rVV10_at_250_C": {"equation": "OH* + Hacac → acac* + H₂O", "doubts": ["Its top is the highest structure on the lowest way through all that DFT's search calculated, and may be no true saddle.", "Some of these results are doubtful; see the notes after them."], "sort": "condensation of its O–H with the face's O–H group", "lengths_at_its_top_Å": {"O–H, parting": 2.33, "Si–O, parting": 2.37, "H–O, forming": 0.98, "Si–O, forming": 1.65}, "barrier_eV": {"r²SCAN+rVV10": 1.14, "rev-vdW-DF2": 1.24, "optB88-vdW": 1.19, "HSE06-D3(BJ)": 1.22, "ωB97M-V": 1.07, "spread": "0.17 eV (15%)"}, "top_eV": {"r²SCAN+rVV10": 0.29, "rev-vdW-DF2": 0.45, "optB88-vdW": 0.18, "HSE06-D3(BJ)": 0.33, "ωB97M-V": 0.2, "spread": "0.27 eV (93%)"}, "reaction_energy_with_the_by_product_in_the_gas_eV": {"r²SCAN+rVV10": 0.31, "rev-vdW-DF2": 0.36, "optB88-vdW": 0.1, "HSE06-D3(BJ)": 0.22, "ωB97M-V": 0.09, "spread": "0.27 eV (87%)"}, "the_same_with_the_product_settled_to_a_lower_form_which_the_rates_do_not_use_eV": {"r²SCAN+rVV10": 0.0, "rev-vdW-DF2": 0.05, "optB88-vdW": -0.13, "HSE06-D3(BJ)": -0.03, "ωB97M-V": -0.12, "spread": "0.18 eV"}, "desorption_barrier_of_the_by_product_eV": {"r²SCAN+rVV10": 0.28, "rev-vdW-DF2": 0.21, "optB88-vdW": 0.26, "HSE06-D3(BJ)": 0.23, "ωB97M-V": 0.26, "spread": "0.07 eV (25%)"}, "vibrations": "calculated", "log10_prefactor_per_second_at_250_C": 11.7, "notes_on_the_results": {"doubts": ["An approximate top stands in for its transition state, so its rate is rough."]}}, "log10_rate_of_the_fastest_reaction_per_site_per_second": {"r²SCAN+rVV10": [-5.6, -4.7, -4.0], "rev-vdW-DF2": [-7.5, -6.2, -5.3], "optB88-vdW": [-4.3, -3.6, -3.1], "HSE06-D3(BJ)": [-6.1, -5.0, -4.3], "ωB97M-V": [-4.4, -3.7, -3.2], "spread": [3.2, 2.6, 2.2]}, "other_reactions": [{"equation": "Hacac → acac* + H*, by O–H scission, opening one of the face's Si–O bonds", "r²SCAN+rVV10": {"top_eV": 0.83, "reaction_energy_eV": -1.02}, "notes_on_the_results": {"doubts": ["A path with a saddle 0.10 eV lower was passed over, for its poorer product or its other stages."]}}]}}, "inhibitor_layers": {"Cu(111)": {"form": "a layer of C₅H₇O₂ from Hacac, held by O–Cu bonds (Hacac → C₅H₇O₂* + ½ H₂)", "molecules_in_the_cell": 4, "molecules_per_nm2": 2.7, "height_Å": 4.5, "bonds_to_the_face": {"O–Cu": {"for_each_molecule": 3.8, "mean_Å": 2.13}}, "share_of_the_face_hidden_from_above": 0.86, "widest_opening_from_above_Å": 1.4, "widest_opening_with_one_missing_Å": 4.9, "energy_of_adding_the_first_eV": {"r²SCAN+rVV10": -0.77, "rev-vdW-DF2": -0.24, "optB88-vdW": -0.4, "spread": "0.53 eV (69%)"}, "loss_by_NH₃": {"equation": "C₅H₇O₂* + NH₃ → Hacac + NH₂*", "doubts": ["Some of these results are doubtful; see the notes after them."], "top_eV": {"r²SCAN+rVV10": 0.29, "rev-vdW-DF2": 0.28, "optB88-vdW": 0.3, "spread": "0.02 eV (7%)"}, "reaction_energy_with_the_by_product_in_the_gas_eV": {"r²SCAN+rVV10": 0.82, "rev-vdW-DF2": 0.57, "optB88-vdW": 0.83, "spread": "0.26 eV (32%)"}, "vibrations": "calculated", "log10_rate_per_molecule_per_second": {"r²SCAN+rVV10": [-2.7, -1.2, -0.5], "rev-vdW-DF2": [-1.3, -0.7, -0.3], "optB88-vdW": [-2.9, -1.3, -0.6], "spread": [1.6, 0.6, 0.3]}, "notes_on_the_results": {"doubts": ["This is of NH₃'s binding. The face has rearranged under the bound molecule, in that 2 of its Cu–O bonds parted. The binding includes that, and no barrier to it was searched for."]}}}, "SiOCH": {"form": "a layer of C₅H₇O₂ from Hacac, held by O–Si bonds, in place of some of the face's OH (Hacac + OH* → C₅H₇O₂* + H₂O)", "doubts": ["Some of these results are doubtful; see the notes after them."], "molecules_in_the_cell": 1, "molecules_per_nm2": 0.7, "height_Å": 2.1, "bonds_to_the_face": {"O–Si": {"for_each_molecule": 2.0, "mean_Å": 1.8}}, "share_of_the_face_hidden_from_above": 0.25, "widest_opening_from_above_Å": 8.6, "face's_protons_left_in_the_cell": {"O–H": 1}, "energy_of_adding_the_first_eV": {"r²SCAN+rVV10": 0.0, "rev-vdW-DF2": 0.04, "optB88-vdW": -0.14, "HSE06-D3(BJ)": -0.03, "ωB97M-V": -0.12, "spread": "0.18 eV"}, "notes_on_the_results": {"doubts": ["By r²SCAN+rVV10 this form wouldn't be taken up in 100 s at 100 Pa and then stay for a second, between 100 and 300 °C, so the layer may not form.", "The layer that we call full hides 25% of the face, not counting the face's own groups, and has an opening 8.6 Å wide. Molecules in another form might fill that."]}}}, "precursor_on_a_full_layer": {"Cu(111)": {"cell": "1.48 nm², with 164 atoms in the slab and its layer, 2×2 k-points and a cutoff of 540 eV", "whole_molecule": {"held_by": "no bond or hydrogen bond, going by distances", "shortest_distances_Å": {"its Ta to an inhibitor's H": 3.27}, "height_of_its_Ta_above_the_undisturbed_layer's_highest_heavy_atom_Å": 4.3, "bader_charge_of_the_bound_molecule_e": 0.01, "binding_energy_eV": {"r²SCAN+rVV10": -0.68, "rev-vdW-DF2": -0.57, "optB88-vdW": -0.88, "spread": "0.31 eV (46%)"}, "vibrations": "estimated", "desorption": {"log10_rate_constant_per_second": {"r²SCAN+rVV10": [12.8, "at once", "at once"], "rev-vdW-DF2": ["at once", "at once", "at once"], "optB88-vdW": [10.5, 12.2, "at once"]}}}, "fastest_reaction_by_r²SCAN+rVV10_at_250_C": {"equation": "Ta(NMe₂)₅ → C₁₀H₂₉N₅Ta* + H*, by C–H scission", "doubts": ["Some of these results are doubtful; see the notes after them."], "sort": "scission of one of its C–H bonds", "lengths_at_its_top_Å": {"C–H, parting": 1.94}, "barrier_eV": {"r²SCAN+rVV10": 1.54, "rev-vdW-DF2": 1.54, "optB88-vdW": 1.41, "spread": "0.13 eV (8%)"}, "top_eV": {"r²SCAN+rVV10": 0.86, "rev-vdW-DF2": 0.97, "optB88-vdW": 0.53, "spread": "0.44 eV (51%)"}, "reaction_energy_eV": {"r²SCAN+rVV10": 0.17, "rev-vdW-DF2": 0.24, "optB88-vdW": -0.18, "spread": "0.42 eV (247%)"}, "vibrations": "estimated", "log10_prefactor_per_second_at_250_C": 12.8, "notes_on_the_results": {"doubts": ["By r²SCAN+rVV10 at 250 °C its H could return within a second, so its rate holds only if that H is carried off.", "Its saddle wasn't followed down to the reactants and the products.", "Its product has a TaC₁₀H₂₉N₅ with no bond to the face or the layer. Whether that would stay wasn't calculated.", "The search moved inhibitors by up to 6.2 Å across the face, and the energies include that. No barrier to those moves was calculated, so the layer may block more than this shows."]}}, "log10_rate_of_the_fastest_reaction_per_site_per_second": {"r²SCAN+rVV10": [-12.5, -10.7, -9.5], "rev-vdW-DF2": [-13.9, -11.8, -10.4], "optB88-vdW": [-8.6, -7.6, -6.8], "spread": [5.3, 4.2, 3.6]}, "other_reactions": [{"equation": "Ta(NMe₂)₅ → Ta(NMe₂)₄* + NMe₂*", "doubts": ["Some of these results are doubtful; see the notes after them."], "r²SCAN+rVV10": {"top_eV": 1.69, "reaction_energy_eV": 1.02}, "notes_on_the_results": {"doubts": ["At 250 °C its product mostly falls back.", "Its saddle wasn't followed down to the reactants and the products.", "Its product has a TaC₈H₂₄N₄ with no bond to the face or the layer. Whether that would stay wasn't calculated.", "The search moved inhibitors by up to 3.8 Å across the face, and the energies include that. No barrier to those moves was calculated, so the layer may block more than this shows."]}}]}, "SiOCH": "It wasn't calculated, since this layer isn't shown to stay at any of these temperatures, by any of the methods."}, "precursor_on_a_layer_with_one_molecule_missing": {"Cu(111)": {"cell": "1.48 nm², with 150 atoms in the slab and its layer, 2×2 k-points and a cutoff of 540 eV", "whole_molecule": {"held_by": "no bond or hydrogen bond, going by distances", "shortest_distances_Å": {"its H to the face's Cu": 2.56}, "height_of_its_Ta_above_the_undisturbed_layer's_highest_heavy_atom_Å": 2.3, "bader_charge_of_the_bound_molecule_e": -0.02, "binding_energy_eV": {"r²SCAN+rVV10": -1.05, "rev-vdW-DF2": -0.81, "optB88-vdW": -1.2, "spread": "0.39 eV (37%)"}, "vibrations": "estimated", "desorption": {"log10_prefactor_per_second_at_250_C": 19.6, "log10_rate_constant_per_second": {"r²SCAN+rVV10": [8.5, 10.6, 12.1], "rev-vdW-DF2": [11.3, 12.9, "at once"], "optB88-vdW": [6.7, 9.2, 10.8], "spread": [4.6, 3.7, null]}}}, "fastest_reaction_by_r²SCAN+rVV10_at_250_C": {"equation": "Ta(NMe₂)₅ → C₁₀H₂₉N₅Ta* + H*, by C–H scission", "doubts": ["Some of these results are doubtful; see the notes after them."], "sort": "scission of one of its C–H bonds", "lengths_at_its_top_Å": {"C–H, parting": 1.75}, "barrier_eV": {"r²SCAN+rVV10": 0.76, "rev-vdW-DF2": 0.67, "optB88-vdW": 0.65, "spread": "0.11 eV (14%)"}, "top_eV": {"r²SCAN+rVV10": -0.29, "rev-vdW-DF2": -0.14, "optB88-vdW": -0.55, "spread": "0.41 eV (141%)"}, "reaction_energy_eV": {"r²SCAN+rVV10": -0.45, "rev-vdW-DF2": -0.38, "optB88-vdW": -0.84, "spread": "0.46 eV (102%)"}, "vibrations": "estimated", "log10_prefactor_per_second_at_250_C": 14.3, "notes_on_the_results": {"doubts": ["By r²SCAN+rVV10 at 250 °C its H could return within a second, so its rate holds only if that H is carried off.", "Its saddle wasn't followed down to the reactants and the products.", "Its product has a TaC₁₀H₂₉N₅ with no bond to the face or the layer. Whether that would stay wasn't calculated.", "The search moved inhibitors by up to 2.5 Å across the face, and the energies include that. No barrier to those moves was calculated, so the layer may block more than this shows."]}}, "log10_rate_of_the_fastest_reaction_per_site_per_second": {"r²SCAN+rVV10": [2.6, 1.8, 1.3], "rev-vdW-DF2": [0.9, 0.4, 0.1], "optB88-vdW": [4.1, 3.9, 3.3], "spread": [3.2, 3.5, 3.2]}, "other_reactions": [{"equation": "Ta(NMe₂)₅ → Ta(NMe₂)₄* + NMe₂*", "doubts": ["Some of these results are doubtful; see the notes after them."], "r²SCAN+rVV10": {"top_eV": 0.73, "reaction_energy_eV": 0.66}, "notes_on_the_results": {"doubts": ["At 250 °C its product mostly falls back.", "Its saddle wasn't followed down to the reactants and the products.", "The search moved inhibitors by up to 4.1 Å across the face, and the energies include that. No barrier to those moves was calculated, so the layer may block more than this shows."]}}]}, "SiOCH": "It wasn't calculated, since this layer isn't shown to stay at any of these temperatures, by any of the methods."}, "comparison": {"about": "These are calculated steps on ideal slabs, and no forecast of whether or where a film grows, even where the methods agree. A rule that we built on such steps called 22 of 50 published cases of selective deposition rightly (44%), where always saying “no selectivity” gets 25. What follows comes from the same states as the rates above. The precursor's uptake is how often an empty site gains it for at least a second. Where the bound molecule stays that long, every collision is assumed to count, less any that a calculated saddle before that state turns back. Otherwise it's the collisions times the chance of its likeliest reaction that leaves its central atom there. It has a range where a product can fall back or carry that atom off, or where the whole molecule, if it ignored its neighbours, would fill most sites but leaves within a second, as the further step that uses that state up takes a second or no time. Where r²SCAN+rVV10 has a by-product leave within that second, its calculated exit is the further step, and gives no range. By our own criterion the inhibitor stays where a lone molecule takes the layer's form within 100 s at 100 Pa, and then can't return to the gas within a second. A form that loses an H to a metal, or an acidic one to a bare metallic nitride's N or a metal's adsorbed O (whose hop to the metal is assumed), stays instead unless it's over 0.2 eV uphill in free energy, with that H adsorbed or gone as H₂ at 0.1 Pa, and always where we lack the H's energy. The layer is then taken to be complete, unless heat removes one of its molecules, or takes one over the top of a scission on a metal (other than a β hydrogen's), within a second, which may only thin it, and the precursor then has no rate. Nor has it where a form that wouldn't last crosses such a top, or loses one of two fragments other than H, sooner than it returns to the gas. Otherwise, where no form stays the surface is taken to be clean, though a few molecules may still break there, and where only another form does, whose layer wasn't calculated, the precursor has no rate. A layer is full by our own cut-off on what a further molecule gains, and a missing molecule's site is as it was before the inhibitor came. Further bonds, cross-links and reactions of a molecule's leftover ligands are left out, and only a few sorts of loss were searched. A form that has given off a by-product is assumed not to return, though on a hydroxylated oxide it might, by taking a neighbouring OH's proton.", "the_inhibitor's_fate": {"Cu(111)": {"note": "These leave out its decomposition, which has no calculated rate.", "r²SCAN+rVV10": ["stays unless it decomposes", "stays unless it decomposes", "stays unless it decomposes"], "rev-vdW-DF2": ["doesn't stay", "doesn't stay", "doesn't stay"], "optB88-vdW": ["reacts too slowly to stay", "stays only if its by-product can't return", "doesn't stay"]}, "SiOCH": {"r²SCAN+rVV10": ["reacts too slowly to stay", "reacts too slowly to stay", "reacts too slowly to stay"], "rev-vdW-DF2": ["reacts too slowly to stay", "reacts too slowly to stay", "reacts too slowly to stay"], "optB88-vdW": ["reacts too slowly to stay", "reacts too slowly to stay", "reacts too slowly to stay"], "HSE06-D3(BJ)": ["reacts too slowly to stay", "reacts too slowly to stay", "reacts too slowly to stay"], "ωB97M-V": ["reacts too slowly to stay", "reacts too slowly to stay", "reacts too slowly to stay"]}}, "log10_of_the_precursor's_uptake_on_Cu(111)_over_that_on_SiOCH": {"without the inhibitor": {"r²SCAN+rVV10": [0.0, 0.0, -0.2], "rev-vdW-DF2": [-0.9, -1.8, -2.2], "optB88-vdW": [0.0, -0.1, -0.5], "spread": [0.9, 1.8, 2.0]}}, "at_250_C": {"the inhibitor": "By r²SCAN+rVV10, on Cu(111) the inhibitor stays unless it decomposes, and on SiOCH it reacts too slowly to stay. On Cu(111) the layer's form lasts only if the H that it loses is carried off. On Cu(111) NH₃ removes a better-held molecule of the layer in about 10^1 s (C₅H₇O₂* + NH₃ → Hacac + NH₂*, +0.8 eV). What that leaves can differ from the calculated gap. On Cu(111) no rate is given for the layer's loss by heat. On SiOCH the inhibitor would react in about 10^4.7 s, so a longer dose or a slightly lower barrier would leave some of it. On SiOCH the inhibitor's own barrier is rough, as its top is no saddle. By rev-vdW-DF2, on Cu(111) it doesn't stay.", "without the inhibitor": "By r²SCAN+rVV10, on Cu(111) the precursor is taken up by reacting (Ta(NMe₂)₅ → C₁₀H₂₉N₅Ta* + H*, by C–H scission), at about 10^4 s⁻¹. On Cu(111) that holds only if the H that it loses doesn't return, which is unlikely unless it reacts further, as the step is uphill in free energy even with that H gone as H₂. On SiOCH the precursor is taken up by reacting (O–H* + Ta(NMe₂)₅ → O–Ta(NMe₂)₄* + HNMe₂), at about 10^4 s⁻¹. Its calculated uptake is within tenfold on the two by r²SCAN+rVV10 and optB88-vdW, but at least tenfold faster on SiOCH by rev-vdW-DF2. It's over 1 s⁻¹ on both by all 3 methods."}}, "run_times": {"about": "Measured hours of all the calculations that this pair draws on, most of which other records share. A card is a GPU.", "programs": ["dft", "dft", "PET-MAD-S 1.6.0", "dft-python", "simple-dftd3 1.7"], "r²SCAN+rVV10": {"core_hours": 1880.48}, "rev-vdW-DF2": {"core_hours": 203.59}, "optB88-vdW": {"core_hours": 230.96}, "HSE06-D3(BJ)": {"core_hours": 17.24, "card_hours": 0.05}, "ωB97M-V": {"core_hours": 48.34, "card_hours": 0.12}, "searches, and other runs": {"core_hours": 881.48, "card_hours": 0.27}}}